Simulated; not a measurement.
{"formula": "SrAu3Al4", "space_group": "P4/mmm", "property": "orbital make-up of the electronic states", "method": {"name": "r²SCAN, with Löwdin's projections of the states", "program": "our DFT code", "known_error": "In our tests on 61 crystals, our DFT code and VASP agreed within 0.05 eV on a centre and 1 point on a share nine times in ten, but another choice of orbitals often changes a share by 10 to 60% of itself, and typically moves a centre by 0.1 eV, or by 0.3 for an early metal's d and 0.7 for a metal's p."}, "notes": ["Our DFT code projects the states on free atoms' orbitals, made orthogonal by Löwdin's method, and our own script averages over energy, so counts and shares are approximate.", "A shell's centre is the mean energy of the middle 80% of its filled states, over all its element's atoms, and its marks are the means around their 10% and 90% points. Its count includes its share of the bonds, so a formally empty shell has one too.", "Energies are from the Fermi level, and states are counted down to −12 eV, or −17 for Al 3p. A shell may have gaps between its marks, so its centre is a mean and needn't be a level. Weight in a distant band can pull a mark far out, and the centre too.", "Densities of states are of both spins, and are converged to about 5%, except beside narrow peaks and in dips. Those at the Fermi level are averaged over about 0.1 eV, so beside a steep edge they take in its tail.", "The rest of the states lies in shells that aren't named, such as most elements' outer s, or in no orbital, as between the atoms. Most metals' empty p shells aren't projected on, so their neighbours' counts and shares take in part of that weight.", "The empty d shell of Sr is projected on for the shares, and not for the counts.", "The d shell of Sr is wide enough to take in part of the neighbours' states, so its weight at the Fermi level can be too high.", "These states are calculated without spin–orbit coupling, which would split Au 5d."], "values": {"filled_shells": {"Au 5d": {"electrons_per_atom": 9.6, "centre_eV": -5.62, "lower_mark_eV": -6.9, "upper_mark_eV": -4.3}, "Al 3p": {"electrons_per_atom": 2.3, "centre_eV": -3.63, "lower_mark_eV": -7.7, "upper_mark_eV": -0.5}}, "states_at_the_fermi_level_per_eV_per_atom": 0.37, "mean_states_per_eV_per_atom_in_ranges_from_the_fermi_level": {"−1.5 to 0 eV": 0.43, "−0.3 to 0 eV": 0.41, "0 to 0.3 eV": 0.34, "0 to 1.5 eV": 0.28}, "shares_at_the_fermi_level_percent": {"Al 3p": 51, "Sr 4d": 16, "Au 5d": 8, "the rest": 26}, "states_at_the_fermi_level_per_eV_per_atom_of_its_element": {"Sr 4d": 0.46, "Au 5d": 0.08, "Al 3p": 0.38}}, "structure": {"cell": {"a": 4.295, "c": 8.737}, "sites": [["Sr", "1a", 0, 0, 0], ["Au", "1b", 0, 0, 0.5], ["Au", "2h", 0.5, 0.5, 0.1647], ["Al", "4i", 0, 0.5, 0.3312]], "relaxed_in": "r²SCAN", "starting_structure": "a calculated one from the Alexandria database"}, "ground_state": {"method": "r²SCAN", "program": "our DFT code", "energy_above_hull_meV_per_atom": 0, "magnetic_order": "none"}, "notes_on_the_results": {"notes": ["Within 1.5 eV of the Fermi level the density of states, per eV and atom and averaged over about 0.1 eV, is highest (0.50) at −1.25 eV. It stays above half of that from −1.83 to +1.03 eV, which reaches beyond those 1.5 eV. Within 1.5 eV of the Fermi level it is lowest (0.19) at +1.35 eV."]}, "run_times": {"this_property": ["Our DFT code, r²SCAN single point with density of states, 2 runs (8 atoms, 256 k-points, 1,800-point k-mesh for the density of states): 9 to 12 s each on 16 vCPUs (AMD EPYC).", "Of these, the runs added for the analysis of the shells (methods run: r²SCAN) used 2.4 vCPU-minutes.", "Of these, the runs added for the analysis of the Fermi level (methods run: r²SCAN) used 3.2 vCPU-minutes.", "A calculation may also rest on runs that weren't added for it."]}}